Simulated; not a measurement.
{"formula": "Sr2CaMoO6", "space_group": "P2_1/c", "property": "Raman spectrum", "method": {"name": "harmonic modes at Γ, from force constants, Born charges and Raman tensors by perturbation theory in r²SCAN, with Placzek's formula for a powder's areas at 532 nm and 300 K, off resonance", "program": "The DFT code, with our own scripts for the modes, their symmetries and their areas", "known_error": "In our tests on 40 insulators, half of 110 measured Raman lines were met within 1.4%, and nine in ten within 7%; the line of largest area was the one that is measured strongest in 8 of 10 crystals (whose spectra we took from memory), and no efficiency was set against a measured one."}, "notes": ["Strongest means of largest area. Widths aren't calculated, and a narrow line may stand taller.", "Only a few kinds of bond are examined in naming a mode's motion, so it may also stretch others.", "The remaining notes are on the crystal's structure and ground state.", "The gap in r²SCAN is typically 20 to 30% too narrow, by our tests."], "caution": "Some of these results are doubtful; see the notes after them.", "structure": {"cell": {"a": 5.749, "b": 5.871, "c": 9.979, "beta": 124.98}, "sites": [["Sr", "4e", 0.2583, 0.044, 0.7486], ["Ca", "2a", 0, 0, 0], ["Mo", "2d", 0.5, 0, 0.5], ["O", "4e", 0.191, 0.0268, 0.2733], ["O", "4e", 0.2714, 0.687, 0.04], ["O", "4e", 0.3644, 0.2322, 0.0475]], "relaxed_in": "r²SCAN", "starting_structure": "a measured one from the Crystallography Open Database"}, "values": {"lines_allowed_by_symmetry": 24, "strongest_line_cm-1": 785, "strongest_line_percent_of_area": 47, "strongest_line_efficiency_1e-9_per_cm_per_sr": 390, "total_efficiency_1e-9_per_cm_per_sr": 830, "lines": [{"frequency_cm-1": 106, "symmetry": "Ag", "area_percent_of_strongest": 3, "kinetic_energy_and_motion": "Sr 86%"}, {"frequency_cm-1": 111, "symmetry": "Ag", "area_percent_of_strongest": 5, "kinetic_energy_and_motion": "Sr 55%, O 45%"}, {"frequency_cm-1": 111, "symmetry": "Bg", "area_percent_of_strongest": 1, "kinetic_energy_and_motion": "Sr 88%"}, {"frequency_cm-1": 125, "symmetry": "Ag", "area_percent_of_strongest": 8, "kinetic_energy_and_motion": "Sr 92%"}, {"frequency_cm-1": 138, "symmetry": "Bg", "area_percent_of_strongest": 2, "kinetic_energy_and_motion": "Sr 89%"}, {"frequency_cm-1": 151, "symmetry": "Bg", "area_percent_of_strongest": 8, "kinetic_energy_and_motion": "Sr 79%, O 21%"}, {"frequency_cm-1": 157, "symmetry": "Bg", "area_percent_of_strongest": 1, "kinetic_energy_and_motion": "O 88%; turns MoO₆ groups"}, {"frequency_cm-1": 175, "symmetry": "Bg", "area_percent_of_strongest": "<1", "kinetic_energy_and_motion": "O 85%; turns MoO₆ groups"}, {"frequency_cm-1": 178, "symmetry": "Ag", "area_percent_of_strongest": 5, "kinetic_energy_and_motion": "Sr 53%, O 47%"}, {"frequency_cm-1": 208, "symmetry": "Ag", "area_percent_of_strongest": 2, "kinetic_energy_and_motion": "O 92%; turns MoO₆ groups"}, {"frequency_cm-1": 252, "symmetry": "Bg", "area_percent_of_strongest": "<1", "kinetic_energy_and_motion": "O 86%; turns MoO₆ groups"}, {"frequency_cm-1": 254, "symmetry": "Ag", "area_percent_of_strongest": "<1", "kinetic_energy_and_motion": "O 95%; turns MoO₆ groups"}, {"frequency_cm-1": 390, "symmetry": "Ag", "area_percent_of_strongest": 4, "kinetic_energy_and_motion": "O 100%; bends MoO₆ groups"}, {"frequency_cm-1": 407, "symmetry": "Bg", "area_percent_of_strongest": 4, "kinetic_energy_and_motion": "O 99%; bends MoO₆ groups"}, {"frequency_cm-1": 433, "symmetry": "Bg", "area_percent_of_strongest": 13, "kinetic_energy_and_motion": "O 100%; bends MoO₆ groups"}, {"frequency_cm-1": 436, "symmetry": "Ag", "area_percent_of_strongest": 15, "kinetic_energy_and_motion": "O 100%; bends MoO₆ groups"}, {"frequency_cm-1": 440, "symmetry": "Ag", "area_percent_of_strongest": 21, "kinetic_energy_and_motion": "O 100%; bends MoO₆ groups"}, {"frequency_cm-1": 461, "symmetry": "Bg", "area_percent_of_strongest": 3, "kinetic_energy_and_motion": "O 100%; bends MoO₆ groups"}, {"frequency_cm-1": 537, "symmetry": "Ag", "area_percent_of_strongest": 4, "kinetic_energy_and_motion": "O 100%; stretches Mo–O antisymmetrically"}, {"frequency_cm-1": 548, "symmetry": "Bg", "area_percent_of_strongest": 9, "kinetic_energy_and_motion": "O 100%; stretches Mo–O antisymmetrically"}, {"frequency_cm-1": 552, "symmetry": "Ag", "area_percent_of_strongest": 5, "kinetic_energy_and_motion": "O 100%; stretches Mo–O antisymmetrically"}, {"frequency_cm-1": 667, "symmetry": "Bg", "area_percent_of_strongest": "<1", "kinetic_energy_and_motion": "O 99%; stretches Mo–O antisymmetrically"}, {"frequency_cm-1": 780, "symmetry": "Bg", "area_percent_of_strongest": "<1", "kinetic_energy_and_motion": "O 100%; stretches Mo–O symmetrically"}, {"frequency_cm-1": 785, "symmetry": "Ag", "area_percent_of_strongest": 100, "kinetic_energy_and_motion": "O 100%; stretches Mo–O symmetrically"}], "optical_modes_by_where_symmetry_allows_them": {"Raman": "12Ag + 12Bg", "infrared": "17Au + 16Bu"}, "mean_electronic_permittivity": 4.29}, "ground_state": {"method": "r²SCAN", "program": "dft", "energy_above_hull_meV_per_atom": 0, "magnetic_order": "none"}, "notes_on_the_results": {"notes": ["In the vibration at 785 cm⁻¹, with the largest move of an atom taken as 0.1 Å, the first-order changes of length include +0.09 to +0.10 Å for Mo–O (1.92 to 1.93 Å long), −0.09 to −0.08 Å for Ca–O (2.29 to 2.31 Å long) and −0.04 to 0.00 Å for Sr–O (2.50 to 2.90 Å long, and changing most at 2.53).", "For the three strongest lines, the sites with at least 15% of the kinetic energy are: O1 (35%), O2 (35%) and O3 (30%) in the Ag line at 785 cm⁻¹; O2 (44%), O1 (41%) and O3 (15%) in the Ag line at 440 cm⁻¹; O3 (50%), O2 (33%) and O1 (17%) in the Ag line at 436 cm⁻¹. An element's sites are numbered in the structure's order.", "With a least direct gap of only 2.81 eV in r²SCAN, the Raman strengths are rough, and in our test a gap of 1.2 eV gave ZnO the wrong strongest line. They grow fast as a gap narrows, so any error in the gap shows in them, and a laser of 2.33 eV that is near the real gap, or above it, gives other strengths, by resonance.", "A separate calculation of its harmonic spectrum, by frozen waves, found no imaginary mode at its own wavevectors."]}, "run_times": {"this_property": ["r²SCAN DFPT Γ-point phonons, permittivity and Born charges with their ground state (20 atoms, 60 k-points, further k-points of its own for the field's response): 63 s on 16 vCPUs (AMD EPYC).", "r²SCAN DFPT Raman tensors and χ⁽²⁾ with their ground state (20 atoms, 48 k-points, 75-point k-mesh for the density and further k-points of its own for the field's response): 2.7 min on 16 vCPUs (Intel Xeon).", "Together these used 60 vCPU-minutes."]}}